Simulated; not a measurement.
{"formula": "CoNiPt", "space_group": "P2_1/m", "property": "Bader charges", "method": {"name": "r²SCAN, with Bader's analysis of the density", "program": "our DFT code", "known_error": "In our tests on over 100 crystals, our DFT code's and VASP's mean charges of an element differed by 0.01 e in the median, and by about 0.3 e at most, in perchlorates, where our DFT code's match a calculation with all the electrons."}, "notes": ["A Bader charge is not an oxidation state: in a salt it's usually smaller, and in an alloy it also counts how the atoms share the space.", "Our own script averages the atoms' charges, and gives any maximum of the density on a bond between two like atoms of a non-metal or metalloid to those atoms.", "Electrons between the atoms, as in an electride, count as an atom's unless the density has a maximum there.", "The values leave out spin–orbit coupling.", "The remaining notes are on the crystal's structure and ground state.", "r²SCAN puts the magnetic metals Cr, Fe and Co too low in energy beside many of their compounds, so one that has been made can seem unstable, most of all where that element is among its competing phases.", "r²SCAN can give a metal moments that are too large, or that the real one lacks, and can choose the wrong order."], "caution": "The crystal's structure or ground state is in some doubt; see the notes after the results.", "structure": {"cell": {"a": 4.518, "b": 2.64, "c": 6.478, "beta": 104.05}, "sites": [["Co", "2e", 0.0316, 0.25, 0.332], ["Ni", "2e", 0.2262, 0.25, 0.9934], ["Pt", "2e", 0.4729, 0.25, 0.6822]], "relaxed_in": "r²SCAN", "starting_structure": "a calculated one from the Alexandria database"}, "values": {"mean_charges_e": {"Co": 0.39, "Ni": 0.17, "Pt": -0.56}, "mean_basin_volumes_Å3": {"Co": 10.4, "Ni": 10.7, "Pt": 16.3}}, "ground_state": {"method": "r²SCAN", "program": "our DFT code", "energy_above_hull_meV_per_atom": 92, "magnetic_order": "ferromagnetic"}, "notes_on_the_results": {"notes": ["The remaining notes are on the crystal's structure and ground state.", "Another structure of this formula, one from Alexandria in space group Imm2, lies 67 meV per atom below the crystal."]}, "run_times": {"this_property": ["Our DFT code, r²SCAN single point with Bader charges (6 atoms, 1,144 k-points, spin-polarised): 2.9 min on 16 vCPUs (Intel Xeon)."]}}